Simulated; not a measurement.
{"formula": "Cd2TeS", "space_group": "R3m", "property": "lattice thermal conductivity", "of": {"temperature_K": 300}, "method": {"name": "the phonons' Boltzmann equation with three-phonon, four-phonon and isotope scattering, and wave-like tunnelling between branches, on forces from r²SCAN+rVV10", "program": "The DFT code, phono3py 4.13 and FourPhonon 1.3, with our own scripts for the force constants", "known_error": "In our test of r²SCAN near 300 K on 44 crystals that are bonded in three dimensions, it lay typically 13% above single crystals' measured values and 50% above polycrystals', and one in ten was off by a factor of 2."}, "notes": ["Te and S are ordered here on sites with like surroundings, over which a real sample may mix them at random. The conductivity is the ordered model's. Scattering by disorder is left out, so the disordered alloy's may be several times lower, above all where it mixes unlike masses.", "The conductivity is a mean over directions, for the perfect lattice as it is at 0 K, whether or not that survives to this temperature.", "The force constants were fitted to the forces in 150 randomly displaced supercells, with Born charges found by perturbation theory with r²SCAN.", "The strongest bonds set the cubic forces' share, which says little of a loosely held atom.", "The carriers' medians are weighted by the heat that each mode carries, and that of the free path needn't be the product of the other two. These medians follow whichever modes still carry the heat, so more scattering can raise them.", "Branches are counted from the lowest at each wavevector.", "The phonons' mesh has 3,249 wavevectors, and a listed mode's share of the heat is that of all its equivalent wavevectors together. The modes nearest Γ also stand for the longer waves that the mesh misses, so their shares, and those of the lowest frequencies, depend on the mesh. The four-phonon rates are sampled at random, so the lifetime and share of a mode that is scattered mostly that way can be far off.", "Tunnelling between branches is in the conductivity, and is left out of the shares of the heat and of the medians.", "The grains' walls are taken to scatter every phonon. The values by axis within one grain include tunnelling.", "An element's sites are numbered in the order in which the structure lists them.", "Wavevectors q are in the reciprocal axes of the conventional cell.", "The values leave out spin–orbit coupling.", "The remaining notes are on the crystal's structure and ground state.", "The ground state's two gaps alone don't show whether spin–orbit coupling has inverted the bands.", "With spin–orbit coupling a gap in r²SCAN+rVV10 is usually too narrow, unless the bands are inverted, so it needn't be nearer the real one than the gap without."], "caution": "The crystal's structure or ground state is in some doubt; see the notes after the results.", "values": {"conductivity_W_per_m_K": 3.5, "conductivity_by_axis_W_per_m_K": {"a": 3.7, "b": 3.7, "c": 3.2}, "isotopically_pure_conductivity_W_per_m_K": 3.6, "conductivity_in_100_nm_grains_W_per_m_K": 2.1, "conductivity_by_axis_within_one_100_nm_grain_W_per_m_K": {"a": 2.4, "b": 2.4, "c": 1.7}, "frequency_below_which_heat_is_carried_in_100_nm_grains_cm-1": {"50%": 37, "90%": 90}, "percent_of_heat_by_the_lowest_three_branches_in_100_nm_grains": 61, "lattice_thermal_diffusivity_mm2_per_s": 2.6, "isochoric_heat_capacity_MJ_per_m3_K": 1.34, "heat_carriers": {"median_free_path_nm": 56, "median_speed_km_per_s": 1.6, "median_lifetime_ps": 32, "percent_of_heat_capacity_that_carries_half_the_heat": 1.3}, "frequency_below_which_heat_is_carried_cm-1": {"50%": 28, "90%": 70}, "percent_of_heat_by_frequency_cm-1": {"0 to 10": 8, "10 to 20": 22, "20 to 30": 25, "30 to 40": 14, "40 to 50": 13, "50 to 60": 6, "60 to 70": 2, "70 to 80": 2, "80 to 90": 2, "90 to 100": 2, "over 100": 4}, "percent_of_heat_by_branch": {"1": 25, "2": 31, "3": 17, "4": 9, "5": 15, "6": 1, "7 to 12": 2}, "modes_that_carry_the_most_heat": [{"branch": 3, "at": "q = (1/19, 0, 0)", "equivalent_wavevectors": 6, "frequency_cm-1": 17, "speed_km_per_s": 3.7, "lifetime_ps": 95, "percent_of_heat": 4.2}, {"branch": 1, "at": "q = (1/19, 0, 0)", "equivalent_wavevectors": 6, "frequency_cm-1": 7, "speed_km_per_s": 1.8, "lifetime_ps": 290, "percent_of_heat": 2.9}, {"branch": 2, "at": "q = (1/19, 0, 0)", "equivalent_wavevectors": 6, "frequency_cm-1": 8, "speed_km_per_s": 1.7, "lifetime_ps": 310, "percent_of_heat": 2.9}, {"branch": 3, "at": "q = (0, 0, 1/3)", "equivalent_wavevectors": 2, "frequency_cm-1": 21, "speed_km_per_s": 4.0, "lifetime_ps": 100, "percent_of_heat": 2.1}, {"branch": 2, "at": "q = (1/19, 1/19, 1/3)", "equivalent_wavevectors": 12, "frequency_cm-1": 16, "speed_km_per_s": 1.9, "lifetime_ps": 110, "percent_of_heat": 1.9}, {"branch": 3, "at": "q = (1/19, 0, 1/3)", "equivalent_wavevectors": 6, "frequency_cm-1": 24, "speed_km_per_s": 3.4, "lifetime_ps": 52, "percent_of_heat": 1.8}, {"branch": 1, "at": "q = (1/19, 1/19, 1/3)", "equivalent_wavevectors": 12, "frequency_cm-1": 16, "speed_km_per_s": 1.8, "lifetime_ps": 110, "percent_of_heat": 1.7}, {"branch": 2, "at": "q = (0, 1/19, 1/3)", "equivalent_wavevectors": 6, "frequency_cm-1": 15, "speed_km_per_s": 2.2, "lifetime_ps": 120, "percent_of_heat": 1.7}], "heat_capacity_weighted_anharmonic_linewidth_percent_of_frequency": 2.4, "cubic_forces_at_classical_thermal_displacements_percent_of_harmonic": 23, "four_phonon_percent_of_heat_carrying_phonons_scattering": 34, "tunnelling_percent_of_conductivity": 2}, "structure": {"cell": {"a": 4.365, "c": 21.5}, "sites": [["Cd", "3a", 0, 0, 0], ["Cd", "3a", 0, 0, 0.4827], ["Te", "3a", 0, 0, 0.6138], ["S", "3a", 0, 0, 0.1175]], "relaxed_in": "r²SCAN+rVV10", "starting_structure": "a calculated one from the Alexandria database"}, "ground_state": {"method": "r²SCAN+rVV10", "program": "dft", "energy_above_hull_meV_per_atom": 52, "magnetic_order": "none"}, "notes_on_the_results": {"notes": ["The conductivity would be 65% higher without four-phonon scattering, and 2% lower in the relaxation-time approximation.", "Our own correction for the longest sound waves, which phono3py's mesh samples poorly, gives 10% of the conductivity.", "By the fitted force constants, the lowest optical mode at Γ is 31 cm⁻¹, moving the atoms mostly perpendicular to c, with 72% of its kinetic energy on Cd (52% on Cd2 and 20% on Cd1), 18% on Te and 10% on S; and the lowest mode of the waves that double the cell, at q = (0, 0, 3/2), is 21 cm⁻¹, moving the atoms mostly perpendicular to c, with 55% of its kinetic energy on Cd (43% on Cd1 and 12% on Cd2) and 42% on Te. Under 40 cm⁻¹ the fit can be off by tens of cm⁻¹, and can hide a weak instability. A mode can be low because its atoms are heavy, so these shares needn't show which atom is held most loosely.", "A separate calculation of its harmonic spectrum, by frozen waves, found no imaginary mode at its own wavevectors.", "The remaining notes are on the crystal's structure and ground state.", "Another structure of this formula, one from Alexandria in space group I-42d, lies 33 meV per atom below the crystal.", "In r²SCAN+rVV10, a gap as narrow as this crystal's is often half the real one, or less."]}, "run_times": {"this_property": ["Drawing of randomly displaced supercells: 1 s on 4 vCPUs (AMD EPYC).", "r²SCAN+rVV10 single point, 154 runs: from 9 s (16 atoms, 3×3×3 k-mesh) to 61 s (32 atoms, 60 k-points) on 16 vCPUs, summing to 53 min.", "r²SCAN DFPT permittivity and Born charges with their ground state (4 atoms, 392 k-points, further k-points of its own for the field's response): 26 s on 16 vCPUs (AMD EPYC).", "phono3py and FourPhonon, phonon Boltzmann transport with three-phonon scattering and randomly sampled four-phonon processes, after a fit of force constants to given forces (4 atoms, 3,249 three-phonon q-points): 2.1 min on 16 vCPUs (Intel Xeon).", "Together these used 15 vCPU-hours."]}}